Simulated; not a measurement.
{"step": "CHCHCHCHC* → CHCHCHC* + CH*", "face": "Rh(111)", "about": "Part of a network of reactions for the thermal atomic layer deposition of Rh on itself. The slab was cut from the crystal at rev-vdW-DF2's lattice (a = 3.811 Å), and is 6.6 Å thick, with its lowest 50% of atoms held. In rev-vdW-DF2's tests of this slab with Cl, CO and an adatom, a finer k-mesh than the energies' moved an energy of adsorption by up to 0.01 eV (0.6%), a wider cell (where the site was the same) by 0.04 eV (2.1%), and more held layers by 0.06 eV (3.0%), where the percentages are of those energies' mean size. The clean slab has no moment in rev-vdW-DF2, but r²SCAN+rVV10 has a magnetic state that is 3 meV an atom lower, which isn't used.", "method": "Plane-wave PAW DFT in our DFT code. rev-vdW-DF2 made the structures and vibrations, from starts that learned potentials proposed, and r²SCAN+rVV10, optB88-vdW and RPBE are single points on those structures. optB88-vdW is close kin to rev-vdW-DF2, so their agreement shows little, and RPBE has no dispersion, so it binds large fragments too weakly. A star marks what is adsorbed. Each fragment is alone in its cell on a clean face, where a film that grows is crowded and rough. Energies are electronic, with no zero-point energy unless they say so. The slab is Rh64, with its lowest 32 atoms held, in a cell of 1.01 nm² by 25 Å, with a dipole correction. Its k-mesh is 2×2 shifted for structures and 3×3 shifted for energies, which are extrapolated from a Gaussian smearing of 0.2 eV. Each energy had a search for lower electronic states. rev-vdW-DF2's also tested for a magnet, and the other methods have spin only where it found one. Wavenumbers are with the slab held still, so by the reduced mass the stretch of a bond to one of its atoms is too low, by up to about half where that atom is much the lighter. Reactants and products are each at their lowest found, and apart, from runs that aren't among those timed here. Atoms count as bonded within 1.22 times the sum of their covalent radii plus 0.1 Å, and hollows of different stacking aren't told apart.", "search": "The learned potential PET-MAD began 18 scans and 40 guesses with the bonds half made, and refined the lowest, which it also tried at 24 other places. Another learned potential climbed from 32 copies of the lowest tops. DFT tried 3 of the lowest paths, and a lower one may exist. Moves between sites and conformers are taken to be faster than the step. One calculator jumped between all these structures, which is the likely cause of any warning on its trajectory's energy.", "known_errors": ["Against 15 barriers of small molecules on Ru, Rh, Ir and NiAl, derived from measurements (three are those of functionals that match molecular beams, one of them RPBE), the mean absolute error was 0.41 eV (46% of the mean size) in rev-vdW-DF2, 0.50 (55%) in r²SCAN+rVV10, 0.35 (39%) in optB88-vdW and 0.16 (18%) in RPBE. On average rev-vdW-DF2 put the 7 from the gas 0.56 eV (77%) too low, the 5 splittings on the surface 0.29 eV (31%) too low and the 3 recombinations 0.28 eV (22%) too high. In rev-vdW-DF2, 29 differences between them of over 0.2 eV (0.87 on average) were 58% off, and 86% had the right sign. So rev-vdW-DF2 missed our pass mark (0.2 eV and 25%, with differences under 50% off and 85% right in sign). RPBE met it. Trends between faces are barely tested. No measured case had a halogen, a precursor or a large ligand, or was on Mo or a silicide.", "A random 162 steps were searched again on PET-MAD alone, about three times as hard and from another seed. In rev-vdW-DF2 its top was over 0.1 eV lower (about 14% of a typical barrier) in 24, and that much higher in 11. Only 10 of the lower ones were converged saddles that lead to the products, and those were at most 0.5 eV lower.", "As a test of the program alone, VASP made r²SCAN+rVV10 single points on the same structures for 1099 steps of smaller fragments without spin. Its barriers differed from our DFT code's by a mean 0.004 eV (0.6% of their mean size), and by at most 0.03."], "outcome": "The top is a saddle that was converged on DFT's forces, with a negative curvature along its mode. DFT relaxations from its two sides gave the structures before and after it. Those could stop at 0.05 eV/Å, so either may be a shelf and no true minimum.", "top_above_the_reactants_eV": {"rev-vdW-DF2": 1.15, "r²SCAN+rVV10": 1.19, "optB88-vdW": 1.14, "RPBE": 1.09, "range": "0.10 eV, 9% of their mean size (0.05 eV without RPBE)"}, "reaction_energy_eV": {"rev-vdW-DF2": 0.06, "r²SCAN+rVV10": -0.03, "optB88-vdW": 0.15, "RPBE": 0.12, "range": "0.18 eV, of values near zero (0.18 eV without RPBE)", "signs": "too near zero to tell"}, "rates": {"about": "By transition-state theory, at kT/h over the highest in free energy of the top and the two sides, with no tunnelling, diffusion or count of equivalent paths. Where two fragments meet, a constant is per site, and is to be multiplied by both coverages. The adsorbate's atoms vibrate harmonically on a rigid slab, with imaginary modes and those under 50 cm⁻¹ raised to that, which understates the entropy of what is loosely bound.", "°C": [200, 300, 400], "forward": {"rev-vdW-DF2_zero_point_change_to_the_top_eV": -0.08, "rev-vdW-DF2_prefactor_over_the_top_at_300_°C_per_s": "1.2e+13", "log10_rate_constant_per_s": {"rev-vdW-DF2": [1.6, 3.7, 5.1], "r²SCAN+rVV10": [1.2, 3.3, 4.8], "optB88-vdW": [1.7, 3.7, 5.2], "RPBE": [2.3, 4.2, 5.6], "range": [1.1, 0.9, 0.8], "range_without_RPBE": [0.5, 0.4, 0.4]}}, "backward": {"rev-vdW-DF2_zero_point_change_to_the_top_eV": 0.03, "rev-vdW-DF2_prefactor_over_the_top_at_300_°C_per_s": "8.8e+12", "log10_rate_constant_per_s": {"rev-vdW-DF2": [1.0, 3.1, 4.6], "r²SCAN+rVV10": [-0.4, 1.9, 3.6], "optB88-vdW": [2.1, 4.0, 5.4], "RPBE": [2.3, 4.2, 5.5], "range": [2.7, 2.3, 1.9], "range_without_RPBE": [2.5, 2.1, 1.8]}}}, "in_rev-vdW-DF2": {"apart": {"CHCHCHCHC*": "C to 3 Rh; C to 1 Rh (×3); C to 2 Rh", "CH*": "C to 3 Rh", "CHCHCHC*": "C to 3 Rh (×2); C to 1 Rh (×2)"}, "along_the_path": {"before": {"eV_against_the_top_on_the_structures_mesh": -0.89, "parting_C6–C8_Å": 1.44, "bonded": "C to 3 Rh (×2); C to 1 Rh (×2); H to 1 Rh"}, "top": {"eV_against_the_top_on_the_structures_mesh": 0.0, "parting_C6–C8_Å": 1.96, "bonded": "C to 3 Rh (×2); C to 1 Rh (×2)"}, "after": {"eV_against_the_top_on_the_structures_mesh": -0.74, "parting_C6–C8_Å": 2.86, "bonded": "C to 3 Rh (×2); C to 1 Rh (×2); C to 2 Rh"}}, "at_the_top": {"bonds_to_the_slab_Å": {"C1–Rh(s)": [1.96, 1.98, 2.03], "C2–Rh(s)": [2.29], "C6–Rh(s)": [2.02], "C8–Rh(s)": [1.99, 2.01, 2.05]}, "own_bonds_Å": {"C1–C2": 1.42, "C2–H3": 1.09, "C2–C4": 1.43, "C4–H5": 1.1, "C4–C6": 1.38, "C6–H7": 1.09, "C8–H9": 1.1}, "bader_charge_e": -0.59, "bader_charges_e": {"C1": -0.33, "C2": -0.05, "H3": 0.06, "C4": -0.0, "H5": 0.04, "C6": -0.12, "H7": 0.05, "C8": -0.34, "H9": 0.1}, "work_function_eV": {"clean": 5.43, "with_it": 4.63}, "d_band_centre_of_the_bonded_atoms_when_clean_eV": -1.77, "largest_move_of_a_slab_atom_Å": 0.19, "wavenumbers_cm-1": "360i 170 198 290 341 366 462 463 482 541 564 643 709 759 827 879 918 977 1119 1172 1240 1346 1434 2970 3016 3036 3044", "structure_Å": "C1 0.00 0.00 1.27; C2 -0.88 -0.52 2.26; H3 -1.50 0.20 2.81; C4 -0.82 -1.85 2.78; H5 -1.30 -2.02 3.75; C6 -0.20 -2.93 2.18; H7 -0.08 -3.85 2.77; C8 1.53 -2.42 1.39; H9 1.95 -2.42 2.40; Rh(s) 0.04 1.57 0.10; Rh(s) 1.43 -0.82 0.18; Rh(s) -1.40 -0.81 0.04; Rh(s) 0.05 -3.18 0.19; Rh(s) 2.80 -3.18 0.06"}}, "run_times": ["a search for a fragment's poses with the learned potential PET-MAD (73 atoms): 223 s on 16 vCPUs (AMD EPYC).", "a search for a step's saddles with the learned potential PET-MAD (73 atoms): 540 s on 16 vCPUs (AMD EPYC).", "rev-vdW-DF2 search for a saddle and its ends in our DFT code, with the learned potential PET-MAD choosing the steps, 2 runs (73 atoms): 275 to 631 s each on 16 vCPUs (AMD EPYC).", "rev-vdW-DF2 relaxation of a slab in our DFT code (64 atoms): 27 s on 16 vCPUs (AMD EPYC).", "rev-vdW-DF2 single point on a slab in our DFT code, with a search for lower electronic states, 3 runs (64 to 73 atoms): 18 to 257 s each on 16 vCPUs (AMD EPYC).", "r²SCAN+rVV10 single point on a slab in our DFT code, with a search for lower electronic states, 2 runs (64 to 73 atoms): 101 to 144 s each on 16 vCPUs (AMD EPYC).", "optB88-vdW single point on a slab in our DFT code, with a search for lower electronic states, 2 runs (64 to 73 atoms): 40 s each on 16 vCPUs (AMD EPYC).", "RPBE single point on a slab in our DFT code, with a search for lower electronic states, 2 runs (64 to 73 atoms): 29 to 37 s each on 16 vCPUs (AMD EPYC).", "searches for saddles and their ends with a learned potential, and not DFT (73 atoms): 17 s on one shared H100.", "rev-vdW-DF2 force constants of an adsorbate by finite differences in our DFT code, 2 runs (73 atoms): 301 to 332 s each on 16 vCPUs (AMD EPYC)."]}